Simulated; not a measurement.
{"formula": "C10H14N2O8P2Zn2", "space_group": "P2_1/c", "property": "spin–orbit splittings at the band edges", "method": {"name": "r²SCAN with spin–orbit coupling", "program": "dft", "known_error": "In our tests on 11 semiconductors with no atom heavier than tellurium, r²SCAN's split-off energies were typically 5% under the measured ones (in Carrier and Wei, arXiv:cond-mat/0403409), while its gaps are usually too narrow, and its spin splittings have had only one test against measurement (Sakano et al., arXiv:1205.3005)."}, "notes": ["The bands, and so the gap, were made self-consistent with spin–orbit coupling, with no atom moved.", "The crystal has an inversion, which with time reversal keeps every level twofold, so no band's spins are split.", "Coordinates of k are in the reciprocal axes of the conventional cell.", "The remaining notes are on the crystal's structure and ground state.", "The gap in r²SCAN+rVV10 is typically 20 to 30% too narrow, by our tests."], "values": {"r²SCAN_gap_without_the_coupling_eV": 3.03, "r²SCAN_gap_with_the_coupling_eV": 3.03, "valence_top_at": "near k = (0, 0.25, 0)", "conduction_bottom_at": "near k = (0, 0.42, 0)", "valence_spin_splitting_meV": 0, "valence_spin_splitting_coefficient_α_eV_Å": 0, "conduction_spin_splitting_meV": 0, "conduction_spin_splitting_coefficient_α_eV_Å": 0}, "structure": {"cell": {"a": 11.209, "b": 5.072, "c": 16.4, "beta": 123.74}, "sites": [["N", "4e", 0.1903, 0.2025, 0.2478], ["H", "4e", 0.0542, 0.2454, 0.901], ["H", "4e", 0.0893, 0.5985, 0.7713], ["H", "4e", 0.1579, 0.1409, 0.5385], ["H", "4e", 0.2618, 0.6719, 0.5315], ["H", "4e", 0.2835, 0.0086, 0.7112], ["H", "4e", 0.4763, 0.5721, 0.7405], ["H", "4e", 0.4717, 0.6388, 0.8285], ["Zn", "4e", 0.3275, 0.2209, 0.8915], ["C", "4e", 0.0201, 0.5832, 0.6197], ["C", "4e", 0.0388, 0.0435, 0.0517], ["C", "4e", 0.0979, 0.0002, 0.2161], ["C", "4e", 0.1348, 0.255, 0.0857], ["C", "4e", 0.2077, 0.1713, 0.6832], ["P", "4e", 0.339, 0.6984, 0.9991], ["O", "4e", 0.2677, 0.072, 0.4623], ["O", "4e", 0.3251, 0.6459, 0.4148], ["O", "4e", 0.4587, 0.7199, 0.7705], ["O", "4e", 0.4926, 0.6749, 0.0885]], "relaxed_in": "r²SCAN+rVV10", "starting_structure": "a measured one from the Crystallography Open Database"}, "ground_state": {"method": "r²SCAN+rVV10", "program": "dft", "energy_above_hull_meV_per_atom": 185, "magnetic_order": "none"}, "notes_on_the_results": {"notes": ["Without the coupling, neither edge is a threefold level that lies clear of the other bands, so no split-off energy is given."]}, "run_times": {"this_property": ["r²SCAN single point, 2 runs (76 atoms): 11 s (12 k-points) and 18 s (60 k-points) on 16 vCPUs (AMD EPYC).", "r²SCAN single point with band energies, 3 runs (76 atoms, 12 k-points): from 11 s (bands at 25 k-points) to 25 s (bands at 43 k-points) on 16 vCPUs (AMD EPYC), summing to 48 s.", "r²SCAN+SOC single point with band energies (76 atoms, 12 k-points, with a search for the band edges over many further k-points): 40 s on 16 vCPUs (AMD EPYC).", "Together these used 31 vCPU-minutes."]}}